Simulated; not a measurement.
{"formula": "Ba4MgAu3", "space_group": "Pmm2", "property": "Mössbauer parameters", "of": {"nucleus": "197Au"}, "method": {"name": "r²SCAN", "program": "dft", "known_error": "Those of linear gold(I) were 11 to 38% too small, and those of square-planar gold(III) up to 1.9 mm/s off, most of all where the measured one is near zero."}, "notes": ["Spin–orbit coupling is left out, which can move the gradients at and beside Au. In our tests it moved some heavy elements' by next to nothing, and Bi's in Bi₂Se₃ by over half.", "The line was fitted to shifts from −1.47 to +2.45 mm/s, so one outside that range may be further off."], "structure": {"cell": {"a": 4.634, "b": 4.89, "c": 12.742}, "sites": [["Ba", "1a", 0, 0, 0], ["Ba", "1b", 0, 0.5, 0.2528], ["Ba", "1c", 0.5, 0, 0.4704], ["Ba", "1d", 0.5, 0.5, 0.7747], ["Mg", "1a", 0, 0, 0.6788], ["Au", "1b", 0, 0.5, 0.5685], ["Au", "1c", 0.5, 0, 0.2015], ["Au", "1d", 0.5, 0.5, 0.0509]], "relaxed_in": "r²SCAN", "starting_structure": "a calculated one from the Alexandria database"}, "values": {"sites": {"Au1": {"isomer_shift_mm_per_s": null, "quadrupole_splitting_mm_per_s": 2.0, "Vzz_1e21_V_per_m2": 18.7, "asymmetry": 0.22, "Vzz_axis": "along a"}, "Au2": {"isomer_shift_mm_per_s": null, "quadrupole_splitting_mm_per_s": 0.86, "Vzz_1e21_V_per_m2": 7.6, "asymmetry": 0.66, "Vzz_axis": "along a"}, "Au3": {"isomer_shift_mm_per_s": null, "quadrupole_splitting_mm_per_s": 0.9, "Vzz_1e21_V_per_m2": 8.23, "asymmetry": 0.44, "Vzz_axis": "along a"}}}, "ground_state": {"method": "r²SCAN", "program": "dft", "energy_above_hull_meV_per_atom": 46, "magnetic_order": "none"}, "notes_on_the_results": {"notes": ["The parameters are for atoms at rest. Velocities are for the γ ray of 77.3 keV. The splitting has the sign of eQVzz, for the ground level's tabulated quadrupole moment Q of +547 mb (Stone, IAEA, INDC(NDS)-0833, 2021). A site's number counts its element's sites in the structure's order.", "At Au1 the isomer shift comes out as +6.22 mm/s.", "At Au2 the isomer shift comes out as +6.95 mm/s.", "At Au3 the isomer shift comes out as +6.86 mm/s.", "By Löwdin's projections in the DFT code, Au1's d orbitals hold 9.75 electrons, and dxy + dx²−y² − (dxz + dyz)/2 − dz² is −0.01, with z along the axis of Vzz; Au2's d orbitals hold 9.72 electrons, and dxy + dx²−y² − (dxz + dyz)/2 − dz² is 0.00, with z along the axis of Vzz; Au3's d orbitals hold 9.73 electrons, and dxy + dx²−y² − (dxz + dyz)/2 − dz² is +0.01, with z along the axis of Vzz. These counts move charge from anions to cations, so they compare only between sites with like neighbours, and to about 0.03 electron. A positive imbalance makes Vzz more positive, but uneven p orbitals, which aren't counted, often outweigh it.", "The isomer shift is against a source in Pt, from the density at the nucleus by a straight line that is fitted to the measured shifts of 12 sites. It misses those by nearly a fifth of their range, so the shift isn't given as a value."]}, "run_times": {"this_property": ["r²SCAN single point with electric field gradients (8 atoms, 1,400 k-points): 3.4 min on 4 vCPUs (Intel Xeon).", "r²SCAN single point with electric field gradients on a coarser k-mesh as a check (8 atoms, 660 k-points): 92 s on 4 vCPUs (Intel Xeon).", "r²SCAN single point (8 atoms, 324 k-points): 55 s on 4 vCPUs (AMD EPYC).", "Together these used 23 vCPU-minutes."]}}